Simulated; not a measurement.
{"formula": "Ca2SiS4", "space_group": "Pnma", "property": "point defect", "of": {"defect": "S vacancy", "site": ["S", "8d", 0.167, 0.5438, 0.2688]}, "method": {"name": "HSE06 supercell at one k-point, with the atoms held where r²SCAN left them after a search in PBEsol, and corrected for its size", "program": "VASP 6.6.1, with our DFT code for the band gap and the permittivities, and pydefect 0.10.1 for the correction", "known_error": "Seven anion vacancies' levels were 0.5 eV from measured ones on average."}, "notes": ["The remaining notes are on the crystal's structure and ground state.", "The gap in r²SCAN is typically 20 to 30% too narrow, by our tests."], "caution": "Some of these results are doubtful; see the notes after them.", "structure": {"cell": {"a": 13.585, "b": 8.19, "c": 6.218}, "sites": [["Ca", "4a", 0, 0, 0], ["Ca", "4c", 0.227, 0.25, 0.4828], ["Si", "4c", 0.4067, 0.25, 0.9055], ["S", "4c", 0.0532, 0.25, 0.7223], ["S", "4c", 0.4074, 0.25, 0.2455], ["S", "8d", 0.167, 0.5438, 0.2688]], "relaxed_in": "r²SCAN", "starting_structure": "a calculated one from the Materials Project"}, "values": {"host_band_gap_eV": 4.25, "stable_charges": [2, 1, 0], "further_charges_may_be_stable": true, "transition_levels": [{"charges": "+2/+1", "above_valence_band_eV": 1.59, "below_conduction_band_eV": 2.66}, {"charges": "+1/0", "above_valence_band_eV": 1.85, "below_conduction_band_eV": 2.41}]}, "ground_state": {"method": "r²SCAN", "program": "our DFT code", "energy_above_hull_meV_per_atom": 0, "magnetic_order": "none"}, "notes_on_the_results": {"notes": ["Charges from +2 to 0 were calculated, in a supercell of 56 atoms whose images lie 10.3 Å apart. There, at one mean-value k-point, away from Γ, VASP relaxed seven defect structures with PBEsol, and then, with r²SCAN, the best at each charge that the defect held. A relaxation stops, often at its first step in the second functional, once it is predicted to gain under 4 meV more in the first or 8 meV in the second, and that gain is counted. One that runs out of steps may have up to 50 meV left. The size correction (after Kumagai and Oba) uses a static permittivity of 7.5 to 8.0 by axis. Of three sites it is on the one that is lowest at a charge of +2, by 0.22 and 0.25 eV in PBEsol. Its other charges were started only there, and on another site its levels may differ.", "VASP then ran HSE06 on three of the defect's structures and on the perfect cell, with the atoms held. Those are the states that were stable in r²SCAN or might become so, and the hybrid hasn't tested any other charge. The valence-band top is the perfect cell's highest level, moved by r²SCAN's step from its k-point to the true top, and the gap of 4.3 eV is HSE06's by our DFT code.", "As the Fermi level rises through the gap, the defect's charge goes from +2 to +1, then 0. (+2/+1) lies 1.59 eV above the valence-band top and 2.66 eV below the conduction-band bottom. (+1/0) lies 1.85 eV above the valence-band top and 2.41 eV below the conduction-band bottom. No negative state was found to be stable in the gap.", "Counting from the valence-band top, the study from r²SCAN's energies, in the same gap, has (+2/+1) at 1.49 eV; (+1/0) at 1.84 eV.", "At a charge of +2, its nearest Si (at first 2.14 Å away) moves about 0.65 Å outwards. At a charge of +1, with one unpaired electron and 47% of the atoms' spin on one Si, its nearest Si (at first 2.14 Å away) moves about 0.05 Å outwards. At a charge of 0, its nearest Si (at first 2.14 Å away) moves about 0.3 Å inwards.", "No run was made at a negative charge, since the search stops where PBEsol shows no level of the defect's own for more electrons, so such a state isn't ruled out.", "The study in r²SCAN has these doubts, which the hybrid hasn't tested. With the Fermi level at the conduction-band bottom, Si on S's site and a distant vacancy of Si together cost 0.9 eV less, so there this vacancy may turn into such a pair.", "HSE06 often makes so wide a gap too narrow, by a few tenths of an eV or, in the widest, by over 2 eV, so levels may lie further from one edge or both than is given, and one just inside the true gap may be missed.", "The remaining notes are on the crystal's structure and ground state.", "Learned potentials relaxed some other structures of this formula and put them higher, and DFT didn't calculate them, so one may still be lower."]}, "run_times": {"this_property": ["Our DFT code, r²SCAN single point (28 atoms, 18 k-points): 15 s on 4 vCPUs (Intel Xeon 6975P-C).", "Our DFT code, HSE06 single point with band energies (28 atoms, 8 k-points, bands at 1 k-point): 2.2 min on 16 vCPUs (AMD EPYC).", "Our DFT code, r²SCAN single point with band energies (28 atoms, 32 k-points, bands at 4 k-points): 11 s on 16 vCPUs (AMD EPYC).", "Our DFT code, r²SCAN DFPT Γ-point phonons, permittivity and Born charges with their ground state (28 atoms, 18 k-points, further k-points of its own for the field's response): 91 s on 16 vCPUs (AMD EPYC).", "pydefect, finite-size charge corrections, 10 runs: 2 to 3 s each on 4 vCPUs (AMD EPYC), summing to 25 s.", "Its runs, timed or not, include those on the perfect crystal, and the semilocal search for the defect's structures."]}}